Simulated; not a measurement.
{"formula": "Mg3In2Se6", "space_group": "R3", "property": "surface energy and band edges", "of": {"face": "(1 1 -2 0)", "terminations": ["Se (out of Mg2Se2), with Mg (out of MgSe) at 0.21 Å and In2Se3 at 2.49 Å beneath it as cut", "Se (out of MgSe), with Mg2Se (out of Mg2Se2) at 0.22 Å and In2Se3 at 1.36 Å beneath it as cut"]}, "method": {"name": "r²SCAN+rVV10 on a slab, with HSE06 for the band edges that are marked so", "program": "dft", "known_error": "In our tests on ten faces, ionisation energies were on average 0.4 eV off in HSE06 and 0.8 in r²SCAN, and up to 1.1 and 1.7 too low (MgO), and seven faces' affinities 0.3 and 0.4 eV off on average, and up to 0.9 and 1.2; the surface energy is untested."}, "notes": ["The band edges are the crystal's own, and leave out the face's states in the gap, which either side may hold.", "The cut isn't flat, but goes round some atoms.", "The cut breaks 4.7 Mg–Se (2.59 to 2.60 Å) and 2.4 In–Se (2.60 Å) bonds per nm², for the two new faces together.", "The slab's two sides differ, so its energy and stress are their means, and any pair of numbers is in the order of the terminations.", "The slab is bare and stoichiometric. A learned potential (PET-OMat) chose its cut and starting positions, from which r²SCAN+rVV10 relaxed it, with its middle held. A reconstruction may have been missed.", "The remaining notes are on the crystal's structure and ground state.", "The gap in r²SCAN+rVV10 is typically 20 to 30% too narrow, by our tests."], "structure": {"cell": {"a": 7.226, "c": 20.198}, "sites": [["Mg", "9b", 0.0021, 0.3171, 0], ["In", "3a", 0, 0, 0.1636], ["In", "3a", 0, 0, 0.4993], ["Se", "3a", 0, 0, 0.2941], ["Se", "3a", 0, 0, 0.6287], ["Se", "3a", 0, 0, 0.9525], ["Se", "9b", 0.0223, 0.3542, 0.4614]], "relaxed_in": "r²SCAN+rVV10", "starting_structure": "a calculated one, made by putting other elements into a structure from the Materials Project or the Crystallography Open Database and relaxing it with the learned potential PET-OMat", "slab": {"atoms": 55, "thickness_A": 18.1, "surface_cell": {"a": 7.92, "b": 10.72, "gamma": 82.9}}}, "values": {"mean_surface_energy_J_per_m2": 0.62, "ionisation_energy_eV": [5.97, 5.99], "electron_affinity_eV": [4.47, 4.49], "ionisation_energy_hse06_eV": [6.29, 6.31], "electron_affinity_hse06_eV": [4.28, 4.31], "filled_surface_states_above_valence_top_eV": 0.27, "mean_tensile_surface_stress_averaged_over_directions_N_per_m": 0.0, "outer_atoms_move_out_from_slab_middle_A": [{"Se": 0.14}, {"Se": -0.14}]}, "ground_state": {"method": "r²SCAN+rVV10", "program": "dft", "energy_above_hull_meV_per_atom": 39, "magnetic_order": "none"}, "notes_on_the_results": {"notes": ["Another cut of this face gives 0.54 J/m², as the mean of its two sides."]}, "run_times": {"this_property": ["The learned potential PET-OMat, first guess at the structure, which DFT may not use (11 atoms): 13 s on 4 vCPUs (Intel Xeon).", "The learned potential PET-OMat, screening and relaxations of candidate slabs, 4 runs (at most 128 atoms): from 67 s (1 face) to 4.5 min (13 faces) on 16 vCPUs, summing to 8.0 min.", "r²SCAN+rVV10 single point, 32 runs: from 14 s (22 atoms, 24 k-points) to 11 min (110 atoms, 24 k-points, cell with vacuum) on 16 vCPUs (Intel Xeon), summing to 65 min.", "r²SCAN+rVV10 single point, 2 runs (11 atoms): 19 s (42 k-points) and 24 s (45 k-points) on 4 vCPUs (Intel Xeon).", "r²SCAN+rVV10 single point, 3 runs: from 36 s to 61 s (both of those: 33 atoms, 6 k-points, cell with vacuum) on 4 vCPUs, summing to 2.4 min.", "r²SCAN+rVV10 relaxation in a fixed cell (33 atoms, 6 k-points, cell with vacuum, 5 steps): 37 s on 16 vCPUs (AMD EPYC).", "r²SCAN+rVV10 relaxation in a fixed cell (33 atoms, 6 k-points, cell with vacuum, 7 steps): 5 s on one H100 GPU.", "r²SCAN+rVV10 relaxation in a fixed cell, 7 runs (cell with vacuum): from 73 s (55 atoms, 6 k-points, 6 steps) to 12 min (110 atoms, 6 k-points, 14 steps) on 16 vCPUs (Intel Xeon), summing to 28 min.", "r²SCAN+rVV10 single point with band energies, 3 runs (6 k-points, cell with vacuum): from 2.2 min (55 atoms, bands at 17 k-points) to 6.2 min (110 atoms, bands at 14 k-points) on 16 vCPUs (Intel Xeon), summing to 11 min.", "r²SCAN+rVV10 single point with band energies, 2 runs (11 atoms, bands at 1 k-point): 8 s (25 k-points) and 11 s (50 k-points) on 4 vCPUs (Intel Xeon).", "HSE06 single point, 5 runs: from 52 s (11 atoms, 50 k-points) to 14 min (66 atoms, 4 k-points, cell with vacuum) on 16 vCPUs (Intel Xeon), summing to 24 min.", "Together these used 37 vCPU-hours and 5 s of an H100.", "These runs were for 7 cuts of its faces together."]}}